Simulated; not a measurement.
{"formula": "La4ZnIn2", "space_group": "R-3m", "property": "electric field gradients and quadrupole couplings", "method": {"name": "r²SCAN", "program": "dft", "known_error": "In our tests on 74 crystals, none a known magnet or with a U, 83 quadrupole couplings lay typically 10% from the measured ones, but small ones can be far off, and in four salts with nearly degenerate d orbitals Fe's Mössbauer splittings were mostly 1.6 to 3 times too large."}, "notes": ["The gradients are for atoms at rest. Vzz is the tensor's principal value of largest size. A coupling is the size of eQVzz/h, for the isotope's tabulated quadrupole moment Q (Stone, IAEA, INDC(NDS)-0833, 2021). A site's number counts its element's sites in the structure's order.", "Spin–orbit coupling is left out, which can move the gradients at and beside In. In our tests it moved some heavy elements' by next to nothing, and Bi's in Bi₂Se₃ by over half.", "The gradients are those of the magnetic state, whose order, uneven filling of the orbitals or slight distortion can give a site a gradient or an asymmetry that the structure's symmetry forbids. Where it makes a site's atoms differ, the largest is given. An NQR line leaves out the hyperfine field of that order, which would split it."], "caution": "Some of these results are doubtful; see the notes after them.", "structure": {"cell": {"a": 5.478, "c": 26.758}, "sites": [["La", "6c", 0, 0, 0.1245], ["La", "6c", 0, 0, 0.3753], ["Zn", "3a", 0, 0, 0], ["In", "6c", 0, 0, 0.2498]], "relaxed_in": "r²SCAN", "starting_structure": "a calculated one from the Alexandria database"}, "values": {"sites": {"La1": {"Vzz_1e21_V_per_m2": -3.48, "asymmetry": 0.0, "isotope": "139La", "quadrupole_coupling_size_MHz": 17.3, "highest_NQR_line_MHz": 3.72}, "La2": {"Vzz_1e21_V_per_m2": 3.09, "asymmetry": 0.0, "isotope": "139La", "quadrupole_coupling_size_MHz": 15.4, "highest_NQR_line_MHz": 3.3}, "Zn": {"Vzz_1e21_V_per_m2": -0.01}, "In": {"Vzz_1e21_V_per_m2": 0.44, "asymmetry": 0.0, "Vzz_axis": "along c (towards a neighbouring La)", "isotope": "115In", "quadrupole_coupling_size_MHz": 8.21, "highest_NQR_line_MHz": 1.37}}}, "ground_state": {"method": "r²SCAN", "program": "dft", "energy_above_hull_meV_per_atom": 97, "magnetic_order": "antiferromagnetic", "kind_of_order_is_decided_in_this_method": false}, "notes_on_the_results": {"notes": ["By Löwdin's projections, In's p orbital along the axis of Vzz holds 0.87 electrons, and the two across it 0.87 each on average. These counts move charge from anions to cations, so they compare only between sites with like neighbours, and to about 0.03 electron. In our tests an imbalance of under 0.2 electron followed the gradient poorly.", "At La1, La2 and Zn, a coarser mesh of k-points may change the gradient by up to a quarter, or by 0.04 × 10²¹ V/m² where it is small.", "At Zn the asymmetry comes out as 0.00, and 67Zn's coupling and highest NQR line as 0.035 and 0.01 MHz. Only Vzz is given as a value, and it shows only that the gradient is near zero, since in a metal so small a one may be mostly the k-mesh's noise.", "The remaining notes are on the crystal's structure and ground state.", "The magnetic order is undecided, since the lowest states are too close to rank with confidence. DFT often gives a metal weak moments that the real one lacks, so this one's may not be real."]}, "run_times": {"this_property": ["r²SCAN single point with electric field gradients, 2 runs (14 atoms, spin-polarised): 63 s (256 k-points) and 1.9 min (432 k-points) on 16 vCPUs (Intel Xeon).", "r²SCAN single point (14 atoms, 256 k-points, spin-polarised): 91 s on 16 vCPUs (Intel Xeon).", "Together these used 72 vCPU-minutes."]}}